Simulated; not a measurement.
{"film": "amorphous In–Si oxide (In:Si = 14:1)", "defect": "one added H", "series": "Added H atoms in amorphous In–Si oxide (In:Si = 14:1), from site to site", "method": "Plane-wave PAW DFT in our DFT code, at the one k-point (¼, ¼, ¼) and at the film's own fixed lattice. r²SCAN found the structures, with the middle of a smooth cutoff at 330 eV in the searches and then at 540 eV. HSE06, DD-PBE0 and HISS are single points at those structures, at 510 eV. DD-PBE0 has 1/ε∞ = 0.252 of exact exchange, by the film's calculated ε∞, and HISS is a double range-separated hybrid. An even number of electrons was relaxed without spin, and then tested for a lower magnetic state in r²SCAN, but in the hybrids only at saddles with a narrow gap. \"HSE06, relaxed\" is no single point, but has each structure converged again in HSE06. At each charge DFT relaxed starting structures about the site, and for a full shell that stayed there a learned potential proposed more. The lowest form at the site was taken, which needn't be the lowest in the cell. Where hops were searched, it then settled, step by step, into any lower minimum that it reaches with its electrons kept, either over less than 0.2 eV or, if that minimum is no hop away, by a way no higher than its lowest hop. Values are for the settled form unless they say otherwise. H was searched throughout one sphere, of radius 3.5 Å about an O, so its forms lie at different places. At +1 it's a hydroxyl. At −1 it was searched as H⁻ on metal, and separately as a hydroxyl beside two electrons that metals trap within 4.2 Å of the H, and a level takes the lower of those in each method unless it says otherwise. That second search mostly began by drawing two metals together as the O between them made way, or by making room for a lone pair on any Sn, Sb or Ge. It had no learned potential, hops or settling, so how fast its form arises is unknown, and charge 0 wasn't started from it. A formation energy has the Fermi level at the conduction edge, counts O from ½O₂ and H from ½H₂ at rest, and has Kumagai and Oba's correction for a charge's images. A level (q/q′) is the Fermi level at which those charges tie. Levels are counted from the same method's conduction edge in the perfect cell, with its atoms at rest, so a negative one is in the gap and a positive one in the band. That edge is at Γ, from a 2×2×2 mesh. Electrons that spread over more than a quarter of the atoms are the band's, and give no value. Atoms' shares and charges, lengths and harmonic wavenumbers are r²SCAN's. A free energy adds the ideal gas and three modes for each atom that comes or goes, and no other change in the film's vibrations or edges. To see whether the glass itself had relaxed, each full shell's form was undone, with any missing O put back in the best of up to 25 holes. A form one hop away wasn't, and may include such a gain. It's the end of one of the lowest few hops, and others may end lower. A metal counts as bonded to O and to H within 2.65 and 2.45 Å for In and 2.15 and 1.95 Å for Si. A bond to O is broken or made if it passes that by 0.15 Å on both sides. Coordinates are in Å from the O, the vacant site, the H or the middle of two H.", "film's_making": "The film is modelled by 6 cubic and periodic cells of 152 atoms, with no surface and no hydrogen of their own. They're fully oxidised (In at +3, Si at +4), so no cation dopes them, and they have no carriers. A learned potential cooled each from a melt, at 30 K/ps from 1,900 to 700 K, at no pressure. Its cations began mixed at random, and cells so small can't show whether they would separate. 1 more of this film's cells was dropped for beginning to crystallise. r²SCAN relaxed the cells to zero pressure, though a cube keeps a shear stress, mostly of 1 to 2 GPa, and aged them: it put a vacancy (neutral, and +2) or a proton at each O, or a hydride beside each metal atom, relaxed, undid that and relaxed again, and kept forms that were over 0.04 eV lower with no O–O or metal–metal bond. A wider search can still find lower ones. A sputtered or ALD film isn't made so, and its structure may differ.", "known_errors": "A random sample of defects was repeated, across some tens of amorphous oxides of In or Sn with various other cations. At the same structures, 34 r²SCAN levels differed in VASP by 0.03 eV, and 70 formation energies by 0.05 (root mean squares; 2 and 4% of the gap). From each method's conduction edge, 136 levels lay on average 0.53 eV higher in r²SCAN than in the RPA with G₀W₀'s edge, and 0.38 higher in HSE06 (20 and 14% of G₀W₀'s gap). DD-PBE0's and HISS's differed from the RPA's by 2 and 4% of it (root mean squares), though their gaps are 19 and 23% wider. None of those was a one-electron level, or that of a hydroxyl's own search. At 16 sites in ten oxides with other cations than In, Ga and Zn, about 50% more starts were added to r²SCAN's search for a hydroxyl at −1. Fourteen kept their energy within 0.05 eV. One came out 0.09 eV higher, and one 0.74 lower, which lowers its level by about a third of r²SCAN's gap. The following tests are of the same methods in amorphous In–Ga–Zn oxides. At 34 sites r²SCAN's search was repeated with twice the effort and another seed. Of their 60 forms, 49 kept their energy within 0.05 eV. Seven came out lower, by up to 0.4 eV (about 30% of r²SCAN's gap), and four higher, by up to 0.75. Forms in five compositions were relaxed again in cells eight times as large, in r²SCAN at the lower cutoff and with no new search. Some bare vacancies then gave their electrons to the band, and fell by 0.4 to 1.5 eV (30% of r²SCAN's gap or more), so the small cell can hold forms that a film wouldn't. They were all three neutral ones whose filled level lay within 0.3 eV of the conduction edge, three of 13 from there to 0.7, and seven of nine at +1 within 0.6, but none of 13 deeper forms. With electrons kept at the defect, 39 levels moved by 0.05 eV (root mean square; 4% of that gap), and 81 formation energies by 0.06, but 20 others, in which more than five atoms move over 0.5 Å, by 0.18 (15%). Those tests were made before the hydroxyl was searched at −1. With about twice the starts its energy stayed within 0.05 eV at 17 of 24 sites, fell at six, by up to 0.3 eV (about 25% of r²SCAN's gap), and rose at one, by 0.4. A site then also starts from the whole cell's other minima, which lowered about one in eight, by a median of 0.3 eV and up to 1.2. Others may be missed by as much. In cells eight times as large, 20 forms with two electrons trapped beside one H were relaxed again too. Five of the nine whose filled level lay over r²SCAN's conduction edge or within 0.3 eV of it gave them to the band, but none of 11 deeper ones. With their electrons kept, their levels moved by 0.05 eV (root mean square; 3% of r²SCAN's gap). With the hydroxyl, 13 r²SCAN levels differed in VASP by 0.02 eV (2% of the gap), and 11 lay on average 0.57 eV over the RPA's, HSE06's 0.36 over, DD-PBE0's 0.04 under and HISS's 0.06 over (19, 12, 1 and 2% of G₀W₀'s gap). The correction for images puts its whole charge at the H, which by a model of two point charges lowers its level by about 0.02 eV.", "lab_check": "Nothing that this method gives for defects in this film has been checked against measurements. Against six measured amorphous oxides with Sn or Mg, HSE06's gaps were on average 31% too narrow, and HISS's and DD-PBE0's 12 and 15% off (root mean squares). What follows is of the same method in oxides of In, Ga and Zn alone. We found no measured thermodynamic level or formation energy of this defect in an amorphous film, so those and their trends with composition are unchecked. r²SCAN and HSE06 make H a shallow donor in crystalline ZnO, In₂O₃ and β-Ga₂O₃, as H or muonium is observed to be, while DD-PBE0 and HISS put its (+1/−1) level 0.3 eV under β-Ga₂O₃'s conduction edge. In dense amorphous InGaZnO₄ each method makes the lowest H⁺ stabler than the lowest H⁻ up to the conduction edge, in all eight cells, and in HSE06 no neutral atom was stable at any of 58 sites, as measured carriers and muons imply. A hydroxyl beside two trapped electrons, which was searched after that check, is stabler than the cell's lowest H⁺ at the edge in one of them in DD-PBE0 and HISS, and in none in r²SCAN or HSE06. With no bar set, H⁻'s filled level there (at the 50 or so sites where it stood out from the valence band) was on average 27% shallower in HSE06 than a measured state that grows with H but may be OH's, and 3 to 6% deeper in HISS and DD-PBE0. Five of hydrogen's harmonic wavenumbers in crystalline ZnO and In₂O₃ were 5.3% from measured ones in r²SCAN (root mean square, with the stretches' anharmonicity taken out), which just misses our bar of 5%. HSE06's gap of amorphous InGaZnO₄ is 21% under measured ones, and DD-PBE0's and HISS's are 8 to 9% over.", "cell": {"atoms": "In56 Si4 O92", "side_Å": 12.67, "film's_density_g/cm³": 6.66}, "site": "cell 5, site 131, an O that was chosen at random, apart from its cell's others", "cell's_gap_eV": {"r²SCAN": 1.08, "HSE06": 2.08, "DD-PBE0": 2.79, "HISS": 3.02, "HSE06, relaxed": 2.14}, "calculated_static_permittivity_in_the_correction": 15.2, "charges": [{"charge": "+1", "starting_structures": "52, of which 14 went to another place or bonding", "hydrogen_is": "a hydroxyl", "hydrogen": [{"nearest_O_Å": 0.994, "next_O_Å": 1.69, "between_those_O_Å": 2.68, "nearest_O's_metals": "In at 2.12 Å (6 O), In at 2.22 Å (5 O)", "Bader_charge_e": 0.62}], "from_the_chosen_site_Å": 1.12, "film's_change": {"furthest_move": "O by 1.25 Å", "move_over_0.5_Å": "2 O and 1 In", "bonds_broken": "1 In–O and 1 Si–O", "bonds_made": "1 In–O"}, "atoms_within_3.5_Å_xyz": "H 0.00 0.00 0.00; O 0.87 0.27 -0.39; O -1.56 -0.39 0.51; In 2.02 0.44 1.50; O 0.68 -0.86 2.32; In -1.82 -1.21 -1.35; In 1.95 -1.25 -1.41; O -0.80 1.97 1.94; In -2.47 1.45 0.41; O 0.05 -2.23 -1.87; O -1.85 0.82 -2.17; O 2.01 2.37 0.78; In -0.85 0.22 3.20; O 1.92 -2.78 0.22; In 2.13 2.38 -1.39", "H's_wavenumbers_cm⁻¹": [3118, 1126, 980], "formation_energy_eV": {"r²SCAN": -1.31, "HSE06": -1.28, "DD-PBE0": -0.98, "HISS": -1.12, "HSE06, relaxed": -1.25}, "of_which_the_images'_correction_in_r²SCAN_eV": 0.07, "to_add_for_a_free_energy_eV": {"for its H, against 0.05 bar of H₂": {"100 °C": 0.44}}}, {"charge": "0", "searched_without": "any start from the hydroxyl beside trapped electrons, which with one electron may be a form too, and the lowest", "starting_structures": "2, of which 2 gave electrons to the conduction band", "no_form": "r²SCAN found none here, and the hybrids weren't tried."}, {"charge": "−1", "searched_as": "H⁻ on metal", "starting_structures": "45, of which 16 gave electrons to the conduction band and 3 went to another place or bonding", "hydrogen_is": "H on metal", "hydrogen": [{"nearest_O_Å": 2.305, "its_metals": "In at 1.87 Å (5 O), In at 1.98 Å (4 O), In at 2.04 Å (5 O)", "Bader_charge_e": -0.48}], "from_the_chosen_site_Å": 2.9, "film's_change": {"furthest_move": "O by 0.47 Å", "bonds_broken": "1 In–O and 1 Si–O"}, "atoms_within_3.5_Å_xyz": "H 0.00 0.00 0.00; In -0.17 1.29 -1.35; In -1.42 -0.01 1.37; In 1.06 -1.71 -0.35; O 0.07 -1.64 1.62; O -1.75 1.62 0.02; O 1.26 -0.36 -2.05; O 1.25 1.05 2.19; O -0.67 -2.27 -1.49; O 1.68 2.26 -0.64; O 2.79 -0.73 0.32; O -2.68 -1.34 0.60; O -1.33 0.47 -3.02; In 2.96 0.76 -1.40; In 1.77 -0.94 2.79", "H's_wavenumbers_cm⁻¹": [1516, 1296, 533], "highest_filled_Kohn–Sham_level_with_over_8%_on_H,_where_near_or_over_the_valence_edge_eV": {"r²SCAN": -0.64, "HSE06": -1.4, "DD-PBE0": -2.09, "HISS": -2.17, "HSE06, relaxed": -1.47}, "formation_energy_eV": {"r²SCAN": 2.08, "HSE06": 1.96, "DD-PBE0": 1.65, "HISS": 1.56, "HSE06, relaxed": 1.92}, "of_which_the_images'_correction_in_r²SCAN_eV": 0.11, "a_lower_form_one_hop_away": {"hop": "H moves among the metals", "barrier_in_r²SCAN_eV": 0.75, "formation_energy_eV": {"r²SCAN": 1.96, "HSE06": 1.9, "DD-PBE0": 1.58, "HISS": 1.54, "HSE06, relaxed": 1.82}}, "to_add_for_a_free_energy_eV": {"for its H, against 0.05 bar of H₂": {"100 °C": 0.32, "250 °C": 0.44}}}, {"charge": "−1", "searched_as": "a hydroxyl beside two trapped electrons", "starting_structures": "93, of which 64 gave electrons to the conduction band, 2 trapped their charge elsewhere in the film and 5 went to another place or bonding. The structure given was relaxed from a minimum of another search in this cell", "hydrogen_is": "a hydroxyl", "hydrogen": [{"nearest_O_Å": 0.997, "next_O_Å": 1.73, "between_those_O_Å": 2.64, "nearest_O's_metals": "In at 2.18 Å (6 O), In at 2.27 Å (5 O), In at 2.58 Å (5 O)", "Bader_charge_e": 0.61}], "trapped_electrons": {"of_the_highest_filled_level": "In with 4 O has 20% (and gains 0.59 e), In with 4 O has 16% (and gains 0.49 e)", "closest_of_those_metals": "In–In at 2.86 Å, against 3.44 in the perfect film"}, "from_the_chosen_site_Å": 1.37, "film's_change": {"furthest_move": "O by 2.39 Å", "move_over_0.5_Å": "2 O and 2 In", "bonds_broken": "5 In–O", "bonds_made": "2 In–O"}, "atoms_within_3.5_Å_xyz": "H 0.00 0.00 0.00; O 0.28 0.40 -0.87; O 0.28 -0.33 1.67; In 1.82 0.91 1.15; In -1.53 -0.49 -1.90; O -2.50 -0.20 -0.14; In 1.78 -0.87 -1.81; O 1.71 -2.38 -0.20; O -0.03 -1.91 -2.41; In -1.25 0.70 2.73; O -0.92 -2.84 0.90; O -1.36 2.46 1.53; O 1.59 2.78 0.36; In 0.70 -2.42 2.17; In -2.88 1.80 -0.07", "H's_wavenumbers_cm⁻¹": [3093, 1174, 922], "trapped_electrons'_Kohn–Sham_level_eV": {"r²SCAN": -0.08, "HSE06": -0.58, "DD-PBE0": -1.24, "HISS": -1.05, "HSE06, relaxed": -0.81}, "formation_energy_eV": {"r²SCAN": 1.61, "HSE06": 1.31, "DD-PBE0": 0.99, "HISS": 0.92, "HSE06, relaxed": 1.25}, "of_which_the_images'_correction_in_r²SCAN_eV": 0.04, "to_add_for_a_free_energy_eV": {"for its H, against 0.05 bar of H₂": {"100 °C": 0.44}}, "relaxed_at_+1,_in_r²SCAN_at_the_lower_cutoff": {"over_the_form_given_at_+1_eV": 1.91, "film's_furthest_atom_from_its_first_place_Å": 2.26}}], "level_(+1/−1)_from_the_conduction_edge_eV": {"r²SCAN": 1.46, "HSE06": 1.29, "DD-PBE0": 0.98, "HISS": 1.02, "HSE06, relaxed": 1.25}, "that_level_with_each_form_at_−1_eV": {"searched as H⁻ on metal": {"r²SCAN": 1.69, "HSE06": 1.62, "DD-PBE0": 1.31, "HISS": 1.34, "HSE06, relaxed": 1.58}, "searched as a hydroxyl beside two trapped electrons": {"r²SCAN": 1.46, "HSE06": 1.29, "DD-PBE0": 0.98, "HISS": 1.02, "HSE06, relaxed": 1.25}}, "that_level_with_the_lower_forms_one_hop_away_eV": {"r²SCAN": 1.46, "HSE06": 1.29, "DD-PBE0": 0.98, "HISS": 1.02, "HSE06, relaxed": 1.25}, "stable_charge_at_the_conduction_edge,_before_any_hop": {"r²SCAN": "+1", "HSE06": "+1", "DD-PBE0": "+1", "HISS": "+1", "HSE06, relaxed": "+1"}, "those_methods_agree_on_it": true, "notes": ["At charge +1, the film doesn't go back once the defect is undone, but in r²SCAN stays 0.49 eV over where it began.", "In the second form at −1, in r²SCAN, the highest filled level lies over the conduction edge or within 0.3 eV of it, so in a larger cell the band may take its electrons.", "In the second form at −1, the film doesn't go back once the defect is undone, but in r²SCAN stays 1.63 eV over where it began."], "note_on_the_runs": "A run of rough relaxations has up to four, with the time of all and the steps of the longest.", "run_times": ["rough r²SCAN relaxations of a search, in our DFT code, 58 runs (152 to 153 atoms): 54 to 1,891 s each on 4 vCPUs (AMD EPYC, Intel Xeon).", "relaxations with a learned potential, and not DFT, 2 runs (153 atoms): 6 to 9 s each on one shared H100.", "r²SCAN relaxation and single point, in our DFT code, 7 runs (152 to 153 atoms): 186 to 500 s each on 8 vCPUs (AMD EPYC, Intel Xeon).", "single points in HSE06, DD-PBE0, HISS, with the search for lower states, in our DFT code, 3 runs (152 to 153 atoms): 605 to 701 s each on 16 vCPUs (AMD EPYC).", "HSE06 relaxation and single point, in our DFT code, 3 runs (152 to 153 atoms): 323 to 442 s each on 16 vCPUs (AMD EPYC).", "r²SCAN force constants by finite differences, in our DFT code, 3 runs (153 atoms): 235 to 724 s each on 8 vCPUs (AMD EPYC, Intel Xeon).", "the molecule H₂ in each method, in our DFT code (2 atoms): 55 s on one H200.", "single points in HSE06, DD-PBE0, HISS, with the search for lower states, in our DFT code (153 atoms): 35 s on one H100.", "HSE06 relaxation and single point, in our DFT code (153 atoms): 27 s on one H100.", "single points in r²SCAN, HSE06, DD-PBE0, HISS, with the search for lower states, in our DFT code (152 atoms): 107 s on one H100.", "single points in HSE06, with the search for lower states, in our DFT code (152 atoms): 35 s on one H100."]}